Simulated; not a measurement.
{"formula": "WMo2Cr", "space_group": "P4mm", "property": "Bader charges", "method": {"name": "r²SCAN, with Bader's analysis of the density", "program": "our DFT code", "known_error": "In our tests on over 100 crystals, our DFT code's and VASP's mean charges of an element differed by 0.01 e in the median, and by about 0.3 e at most, in perchlorates, where our DFT code's match a calculation with all the electrons."}, "notes": ["A Bader charge is not an oxidation state: in a salt it's usually smaller, and in an alloy it also counts how the atoms share the space.", "Our own script averages the atoms' charges, and gives any maximum of the density on a bond between two like atoms of a non-metal or metalloid to those atoms.", "Electrons between the atoms, as in an electride, count as an atom's unless the density has a maximum there.", "The values leave out spin–orbit coupling.", "The remaining notes are on the crystal's structure and ground state.", "r²SCAN puts the magnetic metals Cr, Fe and Co too low in energy beside many of their compounds, so one that has been made can seem unstable, most of all where that element is among its competing phases."], "caution": "The crystal's structure or ground state is in some doubt; see the notes after the results.", "values": {"mean_charges_e": {"W": -0.19, "Mo": -0.02, "Cr": 0.24}, "mean_basin_volumes_Å3": {"W": 16.8, "Mo": 15.3, "Cr": 11.4}}, "structure": {"cell": {"a": 3.088, "c": 6.168}, "sites": [["W", "1a", 0, 0, 0], ["Mo", "1a", 0, 0, 0.483], ["Mo", "1b", 0.5, 0.5, 0.7393], ["Cr", "1b", 0.5, 0.5, 0.2406]], "relaxed_in": "r²SCAN", "starting_structure": "a calculated one from the Alexandria database"}, "ground_state": {"method": "r²SCAN", "program": "our DFT code", "energy_above_hull_meV_per_atom": 119, "magnetic_order": "ferromagnetic", "kind_of_order_is_decided_in_this_method": false}, "notes_on_the_results": {"notes": ["The remaining notes are on the crystal's structure and ground state.", "The magnetic order is undecided, since the lowest states are too close to rank with confidence. DFT often gives a metal weak moments that the real one lacks, so this one's may not be real."]}, "run_times": {"this_property": ["Our DFT code, r²SCAN single point with Bader charges (4 atoms, 3,584 k-points, spin-polarised): 2.4 min on 4 vCPUs (Intel Xeon)."]}}